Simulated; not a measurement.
{"formula": "CaPd2Zn10", "space_group": "Fmmm", "property": "optical response and colour of a metal", "method": {"name": "r²SCAN", "program": "dft", "known_error": "In our tests on 21 metals, its reflectance near 633 nm missed the measured one by 4 percentage points in the median, but by 19 to 28 in copper, TiN and AuAl₂, and in an earlier test by 38 in VN."}, "notes": ["The spectrum is that of independent particles, without local fields or spin–orbit coupling. The free electrons' damping isn't calculated, but taken as 0.1 eV. The transitions between bands are smeared by 0.1 eV, and their lifetimes, which would smooth peaks and dips, are left out.", "A reflectance is a flat surface's at normal incidence, and the colour is that of its mirror reflection in daylight. They and ε are means over polarisations. The film is free-standing and has that mean ε, and the sunlight is AM1.5G. The sphere is far smaller than the wavelength, and a value for a range is a mean over photon energy.", "The lowest plasmon is taken as the first energy at which ε₁ rises through zero with an ε₂ under 2, or under 5 if that zero is sharp. The strongest peak of energy loss can lie far higher. Over 8 eV ε₁ often grazes zero, so the plasmon can be many eV wide, and another zero could have counted. Its energy hasn't been tested against measurement."], "structure": {"cell": {"a": 5.358, "b": 12.388, "c": 12.326}, "sites": [["Ca", "4a", 0, 0, 0], ["Pd", "8d", 0.25, 0, 0.25], ["Zn", "8e", 0.25, 0.25, 0], ["Zn", "16m", 0, 0.111, 0.3902], ["Zn", "16m", 0, 0.1728, 0.1788]], "relaxed_in": "r²SCAN", "starting_structure": "a calculated one from the Alexandria database"}, "values": {"unscreened_plasma_energy_of_free_electrons_eV": 5.96, "least_unscreened_plasma_energy_over_polarisations_eV": 5.53, "polarisation_of_plasmon_and_onset": "along c", "lowest_plasmon_eV": 11.86, "interband_onset_eV": null, "reflectance_percent": {"450 nm": 65, "550 nm": 73, "633 nm": 78, "650 nm": 79}, "permittivity_at_633_nm": {"ε1": -19, "ε2": 13}, "interband_ε2": {"0.5 eV": 167, "0.75 eV": 78, "1 eV": 49, "1.25 eV": 29, "1.5 eV": 19, "2 eV": 12, "3 eV": 8.6, "5 eV": 4.7}, "plasmonic_quality_−ε1/ε2_at_633_nm": 1.5, "colour_CIELAB": {"L*": 89, "a*": 1, "b*": 7, "C*": 7}, "sunlight_absorbed_by_an_opaque_piece_percent": 21, "daylight_through_a_10_nm_film_percent": 29, "width_of_hyperbolic_range_eV": 0.0, "absorption_of_a_small_sphere_in_water_um2_per_um3": {"400 to 700 nm": 18, "700 to 1350 nm": 2.2}, "mean_interband_ε2_from_800_to_2500_nm": 58}, "ground_state": {"method": "r²SCAN", "program": "dft", "energy_above_hull_meV_per_atom": 64, "magnetic_order": "none"}, "notes_on_the_results": {"notes": ["The free electrons' plasma energy is 5.96 eV (6.1 along a, 5.5 along b and 6.2 along c). The plasmon is given for light polarised along c, where the crystal conducts best. With the transitions between bands, the lowest plasmon lies at 11.86 eV, where that polarisation's ε₁ rises through zero and ε₂, with the free electrons' part, is 1.1.", "For light polarised along c, the ε₂ of the transitions between bands is already over 1 at 0.3 eV, the lowest energy that is looked at, so no onset is given. A clear window, in which it stays under 1 just above the plasmon, is looked for only where the plasmon lies under 5 eV.", "At 633 nm, by axis, ε is −13 + 14i along a, −21 + 13i along b and −22 + 12i along c. Depending on the polarisation, it reflects 70% along a, 81% along b and 83% along c, a contrast of 13 points.", "The absorption of a small sphere of it in water has no strong, clear peak between 0.5 and 5 eV, but rises to 112 μm² per μm³ by 5 eV. The sphere's plasmon needs ε₁ near −3.5 and a small ε₂."]}, "run_times": {"this_property": ["r²SCAN single point with independent-particle optics (13 atoms, 375 k-points, 163 bands, k·p interpolation between the k-points): 2.8 min on 4 vCPUs (AMD EPYC)."]}}